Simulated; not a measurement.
{"material": "amorphous SiO₂/largely crystalline HfO₂ with an oxide layer of 75% Mg and 25% Y", "family": "dipole layers between amorphous silica and largely crystalline hafnia", "design": {"dopant": "Mg", "codopant": "Y", "share": 25}, "added_cations_1e14_per_cm2": {"Mg": 5.44, "Y": 1.81}, "method": "Learned potentials made this structure. NEP89 quenched the two films, and PET-MAD relaxed them, and then, with every mass set to 25 u, melted the middle of the stack at 5000 K, held it at 3200 K for 4.5 ps, cooled it to 1400 K in 9 ps and then to 100 K, and relaxed it. r²SCAN at 500 eV (PAW, Γ point, dipole correction) then relaxed it for up to 12 steps, towards 0.12 eV/Å. Atoms tagged 0 stayed where the potentials put them, and those tagged 2 moved as one body. The undoped stacks' and crystalline oxides' values were calculated beforehand in the DFT code, with the same PAW files. A threshold shift is the vacuum step of a blank, which is the same stack with a layer of HfO₂, less this stack's.", "check_against_measurements": "This method missed its check: for six elements, differences between mean shifts were 0.32 V off, where 0.25 was allowed and predicting no change gives 0.44. That supports a large change's direction, and not its size. The other quantities are unchecked. Measured with Y alone, in other stacks: −0.14 V for 0.1 nm of its oxide, and −0.22 V for 0.7 nm (Zheng et al., IEEE Transactions on Electron Devices, 2022).", "limits": "There is no silicon channel, gate metal or fixed charge, and the layer was put at the interface by hand. The potentials have no explicit long-range electrostatics. PET-MAD's energies favour large dipoles more than r²SCAN's do, so it probably exaggerates differences between layers. The slab's free faces can set its gap. The melt's height is fixed by an assumed volume for each oxide, which the added thickness mostly repeats.", "note": "This is one small glass. Its step scatters from glass to glass by 0.6 to 1.2 V, depending on the layer, so only the mean of many is a prediction. A state's shares are as the DFT code divides it among the atoms, and another division would give other shares.", "zero_of_the_shifts": "The blank only adds HfO₂ to HfO₂, which should shift nothing, yet its vacuum step lies 0.26 ± 0.05 V from that of the stack with no layer, for an unknown cause. So the zero of these shifts is unsure by about that much, and those from the blank were mostly more negative than the measured ones.", "threshold_shift_of_all_cells_V": {"mean": -0.3, "standard_error": 0.068, "cells": 128, "mean_from_the_stack_with_no_layer": -0.035}, "r2SCAN": {"vacuum_step_hafnia_less_silica_eV": -2.065, "slab_gap_eV": 3.322, "highest_filled_state_shares": {"O": 0.94, "Si": 0.03, "Hf": 0.0, "Mg": 0.02, "Y": 0.0}, "lowest_empty_state_shares": {"O": 0.39, "Si": 0.0, "Hf": 0.61, "Mg": 0.0, "Y": 0.0}, "threshold_shift_V": 1.066, "largest_force_left_eV_per_angstrom": 0.062, "dopants": {"Mg": {"effective_coordination_number": 4.05, "oxygen_bond_angstrom": 2.008, "share_of_its_oxygens_on_Si": 0.68, "share_of_its_oxygens_on_Hf": 0.56}, "Y": {"effective_coordination_number": 5.63, "oxygen_bond_angstrom": 2.34, "share_of_its_oxygens_on_Si": 0.67, "share_of_its_oxygens_on_Hf": 0.58}}, "Si_O_Si_bridges": 38, "oxygens_on_one_Si": 20, "O_O_bonds": 0}, "structure_from_the_learned_potentials": {"cell_angstrom": [10.5, 10.5, 29.0], "elements": "O O Si Si Si Si O Si O O O Si O O O O O O O O Si Si Si Si O O O O O O O Si O O O O O O Si O Si O O O Si Si Si Si O O Si Si Si O O O Si O O O O O O Si Si Si O O O O O O Hf O O O Hf O Hf O O Hf Hf O Hf O O O O Hf O Hf Hf O O O O O O O O O O O O O O O O Hf O O Hf Hf O Hf O O O O Hf Hf Hf O Hf Hf Hf Hf O O O O O O Hf O O O O Hf Hf O O Hf O O Mg Mg O Y O Mg O Mg O O O Mg O Y Mg", "tags": "01000011111001110101001001000010001001101101101111101111101100010011000011211122222122212221112211222121211111121222211212121221121122211211212111111111111111111", "positions_angstrom": [[1.488, 1.186, 7.284], [3.127, 1.061, 10.408], [5.208, 3.607, 6.628], [2.001, 6.512, 8.849], [0.108, 1.765, 7.979], [2.524, 10.424, 7.058], [9.921, 6.409, 13.931], [0.113, 2.432, 15.905], [1.981, 0.237, 14.423], [6.517, 1.313, 11.087], [9.397, 3.45, 16.234], [10.142, 4.735, 8.279], [2.964, 9.984, 8.577], [9.693, 9.858, 13.723], [4.774, 9.474, 10.378], [8.795, 0.32, 11.539], [0.076, 7.246, 5.485], [10.222, 8.008, 16.083], [6.92, 10.474, 6.497], [4.597, 9.482, 13.18], [5.449, 0.636, 6.831], [6.545, 5.991, 6.77], [4.552, 7.618, 16.208], [3.738, 6.014, 6.493], [5.057, 3.62, 8.245], [9.203, 4.405, 9.572], [7.717, 6.801, 6.014], [5.443, 2.107, 6.152], [2.614, 6.814, 5.661], [1.752, 9.341, 6.127], [2.489, 6.985, 10.315], [5.653, 4.68, 9.308], [9.348, 0.839, 7.47], [1.266, 7.563, 7.853], [0.777, 10.076, 11.348], [9.539, 5.99, 7.458], [3.376, 6.123, 8.078], [4.742, 7.228, 11.793], [8.779, 6.881, 12.855], [9.103, 8.836, 6.6], [5.169, 8.832, 11.808], [0.528, 1.603, 9.595], [10.342, 3.314, 7.498], [3.56, 2.265, 13.706], [8.279, 4.317, 10.904], [9.23, 7.217, 6.414], [2.025, 1.728, 13.733], [7.74, 1.572, 12.07], [6.733, 9.085, 11.932], [9.399, 8.122, 11.911], [1.474, 0.991, 10.801], [4.172, 0.146, 9.456], [3.584, 6.173, 11.216], [8.459, 5.639, 11.828], [1.36, 8.159, 14.277], [1.066, 2.72, 14.618], [0.519, 6.938, 15.028], [7.96, 9.428, 8.694], [1.501, 1.874, 12.184], [8.538, 2.986, 11.804], [6.523, 4.466, 6.202], [3.907, 4.44, 6.066], [3.986, 0.092, 6.311], [9.845, 9.683, 12.106], [1.427, 7.761, 6.236], [8.323, 10.082, 7.268], [4.424, 5.08, 10.302], [3.039, 5.296, 12.392], [5.176, 6.732, 6.303], [1.083, 5.178, 8.889], [6.45, 5.825, 8.421], [5.37, 0.556, 8.45], [7.817, 1.709, 19.422], [2.188, 2.838, 19.41], [7.608, 4.308, 21.693], [2.102, 7.935, 18.907], [5.934, 10.149, 17.684], [9.213, 5.557, 19.88], [7.608, 8.089, 23.072], [0.613, 6.842, 21.49], [4.108, 4.314, 21.702], [5.858, 5.425, 21.976], [4.106, 8.092, 23.078], [9.604, 7.938, 19.121], [5.858, 0.181, 21.984], [0.608, 4.313, 21.702], [9.358, 1.543, 23.464], [9.618, 2.804, 19.151], [2.357, 1.548, 23.472], [4.108, 2.844, 23.096], [5.858, 1.545, 23.462], [0.587, 6.665, 19.391], [7.706, 7.047, 19.327], [9.812, 1.028, 15.714], [2.358, 9.24, 23.509], [2.358, 3.993, 23.515], [5.549, 4.098, 13.501], [0.75, 10.292, 17.643], [9.354, 3.988, 23.514], [0.611, 9.567, 21.692], [4.1, 1.595, 21.509], [4.523, 8.826, 18.775], [2.356, 6.798, 23.455], [4.048, 0.715, 17.775], [7.606, 1.59, 21.507], [9.426, 0.386, 19.855], [7.585, 5.826, 17.684], [5.832, 6.052, 19.752], [4.463, 6.388, 17.362], [5.848, 4.504, 17.53], [5.913, 0.803, 19.679], [4.096, 6.843, 21.492], [0.36, 9.748, 15.311], [0.61, 8.09, 23.077], [5.86, 9.236, 23.504], [2.358, 0.186, 21.99], [7.608, 9.563, 21.686], [2.481, 5.658, 19.818], [6.739, 3.382, 16.111], [4.106, 9.568, 21.692], [2.675, 9.652, 18.079], [0.608, 2.843, 23.096], [3.957, 1.916, 19.422], [9.359, 6.793, 23.444], [0.716, 1.558, 19.139], [9.358, 5.424, 21.976], [2.358, 5.43, 21.981], [4.023, 6.97, 19.396], [5.877, 8.592, 16.273], [5.861, 3.99, 23.515], [7.244, 8.83, 18.626], [2.371, 0.3, 19.82], [5.856, 6.796, 23.442], [0.61, 1.595, 21.509], [7.608, 2.841, 23.092], [4.574, 3.646, 18.745], [6.028, 0.705, 15.743], [9.357, 9.234, 23.502], [0.398, 5.256, 18.016], [9.07, 4.406, 18.024], [9.359, 0.18, 21.985], [3.277, 8.695, 16.319], [7.606, 6.837, 21.488], [5.27, 2.724, 14.902], [7.239, 3.468, 18.688], [7.813, 0.678, 17.676], [7.893, 1.745, 15.847], [4.013, 3.659, 12.35], [1.445, 5.822, 15.704], [6.682, 9.603, 14.16], [4.238, 3.84, 16.166], [7.234, 10.134, 10.276], [7.385, 1.338, 13.67], [5.708, 6.097, 13.54], [7.395, 7.228, 13.662], [6.743, 4.177, 10.379], [4.476, 7.067, 14.716], [3.14, 8.811, 14.26], [1.118, 2.475, 17.184], [2.32, 4.447, 17.193], [9.181, 9.624, 18.321]]}, "structure_after_r2SCAN": {"cell_angstrom": [10.5, 10.5, 29.0], "elements": "O O Si Si Si Si O Si O O O Si O O O O O O O O Si Si Si Si O O O O O O O Si O O O O O O Si O Si O O O Si Si Si Si O O Si Si Si O O O Si O O O O O O Si Si Si O O O O O O Hf O O O Hf O Hf O O Hf Hf O Hf O O O O Hf O Hf Hf O O O O O O O O O O O O O O O O Hf O O Hf Hf O Hf O O O O Hf Hf Hf O Hf Hf Hf Hf O O O O O O Hf O O O O Hf Hf O O Hf O O Mg Mg O Y O Mg O Mg O O O Mg O Y Mg", "tags": "01000011111001110101001001000010001001101101101111101111101100010011000011211122222122212221112211222121211111121222211212121221121122211211212111111111111111111", "positions_angstrom": [[1.488, 1.186, 7.284], [3.178, 1.118, 10.357], [5.208, 3.607, 6.628], [2.001, 6.512, 8.849], [0.108, 1.765, 7.979], [2.524, 10.424, 7.058], [10.187, 6.477, 13.779], [0.428, 2.633, 15.638], [2.203, 0.368, 14.224], [6.63, 1.369, 11.03], [9.719, 3.659, 15.94], [10.142, 4.735, 8.279], [2.964, 9.984, 8.577], [9.734, 9.855, 13.634], [4.791, 9.483, 10.35], [8.905, 0.35, 11.443], [0.076, 7.246, 5.485], [10.572, 8.118, 15.902], [6.92, 10.474, 6.497], [4.84, 9.568, 13.073], [5.449, 0.636, 6.831], [6.545, 5.991, 6.77], [4.884, 7.758, 15.943], [3.738, 6.014, 6.493], [5.057, 3.62, 8.245], [9.18, 4.443, 9.534], [7.717, 6.801, 6.014], [5.443, 2.107, 6.152], [2.614, 6.814, 5.661], [1.752, 9.341, 6.127], [2.503, 6.987, 10.314], [5.653, 4.68, 9.308], [9.348, 0.839, 7.47], [1.266, 7.563, 7.853], [0.895, 10.131, 11.302], [9.539, 5.99, 7.458], [3.376, 6.123, 8.078], [4.833, 7.243, 11.696], [8.996, 6.943, 12.763], [9.103, 8.836, 6.6], [5.307, 8.828, 11.717], [0.54, 1.648, 9.58], [10.342, 3.314, 7.498], [3.84, 2.314, 13.446], [8.306, 4.378, 10.875], [9.23, 7.217, 6.414], [2.288, 1.859, 13.539], [7.894, 1.635, 11.952], [6.883, 9.016, 11.757], [9.586, 8.147, 11.77], [1.536, 1.056, 10.738], [4.172, 0.146, 9.456], [3.612, 6.209, 11.221], [8.522, 5.695, 11.797], [1.576, 8.312, 14.006], [1.445, 2.94, 14.422], [0.825, 7.064, 14.809], [7.96, 9.428, 8.694], [1.584, 1.981, 12.075], [8.671, 3.046, 11.716], [6.523, 4.466, 6.202], [3.907, 4.44, 6.066], [3.986, 0.092, 6.311], [9.959, 9.715, 12.009], [1.427, 7.761, 6.236], [8.323, 10.082, 7.268], [4.423, 5.057, 10.313], [3.119, 5.333, 12.416], [5.176, 6.732, 6.303], [1.083, 5.178, 8.889], [6.45, 5.825, 8.421], [5.37, 0.556, 8.45], [8.184, 1.928, 19.093], [2.57, 3.067, 19.075], [7.994, 4.561, 21.366], [2.468, 8.169, 18.655], [6.266, 10.335, 17.408], [9.582, 5.778, 19.559], [7.995, 8.342, 22.745], [1.0, 7.096, 21.163], [4.495, 4.567, 21.375], [6.245, 5.678, 21.649], [4.493, 8.345, 22.75], [9.962, 8.166, 18.873], [6.245, 0.434, 21.657], [0.995, 4.566, 21.375], [9.744, 1.796, 23.138], [9.972, 3.034, 18.872], [2.744, 1.801, 23.145], [4.494, 3.097, 22.769], [6.245, 1.798, 23.135], [0.952, 6.896, 19.065], [8.069, 7.245, 19.001], [10.141, 1.232, 15.395], [2.745, 9.494, 23.182], [2.744, 4.246, 23.188], [5.812, 4.186, 13.27], [1.073, 10.456, 17.309], [9.741, 4.242, 23.187], [0.997, 9.82, 21.365], [4.487, 1.848, 21.182], [4.864, 9.037, 18.473], [2.743, 7.051, 23.128], [4.374, 0.916, 17.471], [7.993, 1.844, 21.18], [9.804, 0.616, 19.542], [7.942, 6.021, 17.36], [6.212, 6.279, 19.466], [4.814, 6.543, 17.1], [6.213, 4.673, 17.204], [6.278, 1.015, 19.369], [4.483, 7.096, 21.164], [0.605, 9.888, 15.1], [0.996, 8.344, 22.75], [6.247, 9.489, 23.177], [2.745, 0.439, 21.663], [7.995, 9.816, 21.359], [2.851, 5.873, 19.495], [7.055, 3.529, 15.788], [4.493, 9.821, 21.365], [3.006, 9.861, 17.774], [0.994, 3.096, 22.77], [4.326, 2.125, 19.102], [9.746, 7.046, 23.117], [1.071, 1.796, 18.844], [9.745, 5.677, 21.649], [2.744, 5.684, 21.654], [4.39, 7.184, 19.091], [6.2, 8.732, 16.017], [6.248, 4.243, 23.188], [7.608, 9.024, 18.316], [2.722, 0.528, 19.504], [6.243, 7.049, 23.116], [0.996, 1.848, 21.182], [7.994, 3.094, 22.766], [4.987, 3.844, 18.482], [6.293, 0.828, 15.547], [9.743, 9.487, 23.175], [0.763, 5.463, 17.717], [9.44, 4.625, 17.719], [9.746, 0.433, 21.658], [3.6, 8.817, 16.066], [7.993, 7.09, 21.161], [5.556, 2.801, 14.658], [7.616, 3.669, 18.348], [8.173, 0.875, 17.372], [8.213, 1.9, 15.535], [4.245, 3.788, 12.158], [1.828, 6.003, 15.452], [6.977, 9.645, 13.978], [4.556, 3.941, 15.922], [7.281, 10.197, 10.218], [7.596, 1.437, 13.547], [6.025, 6.158, 13.356], [7.662, 7.343, 13.612], [6.753, 4.216, 10.395], [4.788, 7.155, 14.483], [3.366, 8.904, 14.067], [1.406, 2.658, 16.934], [2.686, 4.623, 16.951], [9.518, 9.832, 18.061]]}, "run_times": ["melt and quench of 2 cells with the learned potential PET-MAD, 64 runs (161 atoms): 2,203 to 5,291 s each on 4 vCPUs (AMD EPYC, Intel Xeon).", "r²SCAN relaxation, 128 runs (161 atoms): 107 to 1,640 s each on 16 vCPUs (AMD EPYC, Intel Xeon).", "HSE06 single point, 4 runs (161 atoms): 355 to 599 s each on 16 vCPUs (AMD EPYC)."]}